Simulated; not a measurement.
{"formula": "Li3CuCl6", "space_group": "Cmc2_1", "property": "relaxed structure and formation energy", "method": {"name": "r²SCAN", "program": "dft", "known_error": "On oxides and halides in our tests, it missed measured formation enthalpies by 0.07 eV per atom and volumes by 1% on average. Its competing phases and elements may have used any of our builds. Put on one zero, their energies agreed within 0.13 meV per atom in nine of ten, but about one magnetic run in fifty ended in another state."}, "notes": ["The hull is built from a list of measured and predicted phases of these elements, in the same method. Most of those were relaxed by a learned potential and then loosely by DFT, which in a few left the potential's cell as it was.", "In our tests the cohesive energies of 22 transition metals missed by 0.4 eV per atom on average, and a compound carries its elements' errors in proportion.", "A label such as Li1 counts that element's sites, in the structure's order.", "The formation energy is relative to bcc Li, fcc Cu and Cl₂ molecules.", "Our list of phases has no other structure of this formula, so none was compared."], "caution": "Some of these results are doubtful; see the notes after them.", "values": {"formation_energy_eV_per_atom": -1.384, "energy_above_hull_meV_per_atom": 96, "cohesive_energy_eV_per_atom": 3.03, "band_gap_eV": 0.44, "gap_is_direct": true, "least_direct_gap_eV": 0.44, "density_g_per_cm3": 2.1, "volume_Å3_per_atom": 23.53, "magnetic_order": "none", "dimensions_of_bonding": 3, "is_polar": true, "nearest_neighbours_Å": {"Cu–Cl": 2.15, "Li–Cl": 2.42}, "neighbours": {"Li1": "5 Cl (2 at 2.45, 2 at 2.46 and 1 at 2.77 Å) [LiCl₅ square pyramid]", "Li2": "6 Cl at 2.42 to 2.76 Å [LiCl₆ octahedron, uneven bonds, angles 68 to 115°]", "Cu": "4 Cl (2 at 2.15, 1 at 2.17 and 1 at 2.18 Å) [CuCl₄ square]", "Cl1": "1 Cu at 2.17 Å and 3 Li (2 at 2.72 and 1 at 2.77 Å)", "Cl2 and Cl4": "1 Cu at 2.15 to 2.18 Å and 2 Li at 2.56 to 2.76 Å", "Cl3": "4 Li at 2.42 to 2.46 Å"}, "shortest_distances_of_other_pairs_Å": {"Li–Li": 3.03, "Li–Cu": 3.6}, "lowest_mixture_of_other_formulas": [{"formula": "LiCl", "space_group": "Fm-3m", "share_of_atoms": 0.6, "formation_energy_eV_per_atom": -2.071, "structure_is_from": "the Materials Project"}, {"formula": "CuCl2", "space_group": "C2/m", "share_of_atoms": 0.3, "formation_energy_eV_per_atom": -0.755, "structure_is_from": "the Materials Project"}, {"formula": "Cl2", "space_group": "Cmce", "share_of_atoms": 0.1, "formation_energy_eV_per_atom": -0.108, "structure_is_from": "the Materials Project"}], "energy_above_that_mixture_meV_per_atom": 96}, "structure": {"cell": {"a": 10.168, "b": 13.722, "c": 6.746}, "sites": [["Li", "4a", 0, 0.0118, 0], ["Li", "8b", 0.2464, 0.1094, 0.4442], ["Cu", "4a", 0, 0.2805, 0.6471], ["Cl", "4a", 0, 0.1829, 0.3942], ["Cl", "4a", 0, 0.3711, 0.913], ["Cl", "8b", 0.1717, 0.0261, 0.7439], ["Cl", "8b", 0.2116, 0.2842, 0.6386]], "relaxed_in": "r²SCAN", "before_relaxation": {"source": "a calculated one from the Alexandria database", "space_group": "Cmc2_1", "cell": {"a": 10.261, "b": 14.116, "c": 6.831}, "sites": [["Li", "4a", 0, 0.0114, 0], ["Li", "8b", 0.2466, 0.1078, 0.4542], ["Cu", "4a", 0, 0.2802, 0.6684], ["Cl", "4a", 0, 0.1851, 0.4156], ["Cl", "4a", 0, 0.3745, 0.9246], ["Cl", "8b", 0.171, 0.0201, 0.7448], ["Cl", "8b", 0.2114, 0.2799, 0.6663]]}}, "notes_on_the_results": {"notes": ["DFT reaches this structure both by itself and after a learned potential has taken the relaxation's first steps. No distortion of lower symmetry was looked for, except any that an order of spins or orbitals brings, so the crystal may be unstable against one.", "With a gap as narrow as this crystal's, r²SCAN can put the wrong valley lowest, as it does in Ge.", "Through its 5 Cl, Li1 shares faces with 2 Li, edges with 2 Li, and corners with 4 Li (Li–Cl–Li 116 to 147°) and 1 Cu. Through its 6 Cl, Li2 shares a face with 1 Li, edges with 2 Cu, and corners with 8 Li (Li–Cl–Li 116 to 165°). Through its 4 Cl, Cu shares edges with 4 Li, and a corner with 1 Li.", "No moments survive from a start with parallel spins.", "The band gap is direct, at a point near k = (0, 0.67, 0). The valence bands are as high at the zone-boundary point k = (0, 1, 0), to within 0.01 eV. The conduction bands are as low at the zone-boundary point k = (0, 1, 0), to within 0.01 eV. Here k is in the reciprocal axes of the conventional cell.", "In r²SCAN, a gap as narrow as this crystal's is often half the real one, or less."]}, "run_times": {"relaxation_and_ground_state": ["The learned potential PET-MAD, first guess at the structure, which DFT may not use (20 atoms): 13 s on 4 vCPUs (AMD EPYC).", "r²SCAN single point, 3 runs (20 atoms): from 12 s (24 k-points, spin-polarised) to 19 s (90 k-points) on 4 vCPUs (AMD EPYC), summing to 44 s.", "r²SCAN single point, 2 runs (20 atoms, 128 k-points): 8 to 15 s each on 16 vCPUs.", "r²SCAN relaxation, 2 runs (20 atoms): 12 s (24 k-points, 5 steps) and 14 s (48 k-points, 6 steps) on 16 vCPUs.", "r²SCAN single point with band energies (20 atoms, 54 k-points, bands at 71 k-points): 25 s on 16 vCPUs (Intel Xeon).", "r²SCAN single point with band energies (20 atoms, 54 k-points, bands at 9 k-points): 17 s on 4 vCPUs (AMD EPYC).", "Together these used 25 vCPU-minutes."]}}